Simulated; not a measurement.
{"formula": "MnPtSn", "space_group": "F-43m", "property": "relaxed structure and ground state", "method": {"name": "LAK", "program": "VASP 6.6.1", "in_general": "The crystal is relaxed with density functional theory in VASP, a plane-wave PAW code, using LAK, a meta-GGA functional, with spin. DFT starts from a learned potential's guess (PET-MAD or PET-OMat) where that lies near the starting structure, and from the starting structure too where the guess goes far. A few collinear magnetic orders are tried wherever a moment survives, and the relaxation keeps the starting symmetry unless such an order lowers it. All this is at 0 K, for perfectly ordered crystals, without zero-point energy, spin–orbit coupling, a Hubbard U or long-range dispersion forces. VASP gives the energies, forces and stresses, and our own optimiser moves the atoms and the cell, with the stress corrected for the finite cutoff."}, "caution": "Some of these results are doubtful; see the notes after them.", "structure": {"cell": {"a": 6.316}, "sites": [["Mn", "4a", 0, 0, 0], ["Pt", "4c", 0.25, 0.25, 0.25], ["Sn", "4b", 0.5, 0.5, 0.5]], "relaxed_in": "LAK", "starting_structure": "a measured one from the Crystallography Open Database", "before_relaxation": {"space_group": "F-43m", "cell": {"a": 6.263}, "sites": [["Mn", "4a", 0, 0, 0], ["Pt", "4c", 0.25, 0.25, 0.25], ["Sn", "4b", 0.5, 0.5, 0.5]]}}, "values": {"volume_Å3_per_atom": 21.0, "density_g_per_cm3": 9.72, "formation_energy_eV_per_atom": -0.53, "band_gap_eV": 0.0, "magnetic_order": "ferromagnetic", "net_spin_moment_μB_per_formula_unit": 3.93, "largest_atomic_spin_moment_μB": 4.18}, "measured": ["Measured at an unlisted temperature: a = 6.263 Å (Masumoto and Watanabe, Transactions of the Japan Institute of Metals, 1973; COD 1522488). The relaxed volume is 2.6% larger."], "notes_on_the_results": {"notes": ["Relaxed MnPtSn: space group F-43m, 3 atoms in the primitive cell, 21.00 Å³ per atom, 9.72 g/cm³", "Neighbours: Mn has 4 Pt at 2.73 Å and 6 Sn at 3.16 Å. Pt has 4 Mn at 2.73 Å and 4 Sn at 2.73 Å. Sn has 4 Pt at 2.73 Å and 6 Mn at 3.16 Å.", "Formation energy: −0.530 eV per atom, from antiferromagnetic δ-Mn (space group Im-3m, not its usual form), fcc Pt (space group Fm-3m, ferromagnetic in LAK, unlike the real metal) and grey Sn (space group Fd-3m).", "Magnetism: ferromagnetic, with a net moment of 3.93 μB per formula unit (μ₀M = 0.726 T). The moments within atomic spheres, whose radii are about 0.4 of each atom's shortest bond and so grow with it, are Mn 4.18, Pt 0.07, Sn −0.10 μB.", "This is the lowest state found from five collinear starts. On the structure relaxed from parallel spins, rougher runs with fewer k-points give the states these energies in meV per Mn, by the share of Mn–Mn pairs that are opposed: 1/4 at 4.47 Å and half at 6.31 Å, −3.6; parallel, 0; half at 4.47 Å and all at 6.31 Å, +29; 2/3 at 4.47 Å and 1/3 at 6.31 Å, +55. With each relaxed and with the full k-points, the best other state of short period lies 24 meV per Mn higher. An order that turns over less often, as with two layers up and two down, or unevenly, as with one spin in four, lies closer to parallel spins, at +8.9 meV per Mn with the full k-points, but isn't counted as the best other state. The list leaves out further states, from +99 up.", "By our own fit to the orders' energies, the couplings compete. So a non-collinear order, which this search leaves out, is likely to be lower.", "Band gap (LAK): none, so it is a metal. The density of states at the Fermi level, averaged over about 0.1 eV, is 0.52 per eV per atom. Its spin polarisation is 19%, in favour of the minority spin."]}, "run_times": {"this_calculation": ["VASP, LAK single point, 7 runs (spin-polarised, light settings): from 51 s (3 atoms, 5×5×5 k-mesh) to 20 min (12 atoms, 128 k-points) on 4 vCPUs, summing to 33 min.", "VASP, LAK single point, 5 runs (spin-polarised): from 6.3 min (12 atoms, 128 k-points, light settings) to 55 min (12 atoms, 196 k-points) on 16 vCPUs, summing to 2.4 h.", "The learned potential PET-OMat, finite-difference Hessian to precondition DFT's relaxation, 6 runs: from 9 s (3 atoms) to 26 s (12 atoms) on 4 vCPUs (AMD EPYC), summing to 86 s.", "VASP, LAK relaxation (3 atoms, 7×7×7 k-mesh, spin-polarised, 4 steps): 4.8 min on 4 vCPUs (AMD EPYC).", "VASP, LAK relaxation, 5 runs (spin-polarised): from 5.0 min (3 atoms, 12×12×12 k-mesh, 3 steps) to 2.0 h (12 atoms, 196 k-points, 3 steps) on 16 vCPUs (AMD EPYC), summing to 4.5 h.", "VASP, LAK relaxation (12 atoms, 432 k-points, spin-polarised, 3 steps): 24 min on 32 vCPUs (AMD EPYC).", "VASP, LAK single point with band energies (3 atoms, 12×12×12 k-mesh, bands at 72 k-points, spin-polarised): 3.4 min on 16 vCPUs (AMD EPYC).", "Together these used 128 vCPU-hours."]}}